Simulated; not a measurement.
{"material": "amorphous SiO₂/largely crystalline HfO₂ with an oxide layer of 50% Ca and 50% Ce, at 10.9×10¹⁴ cations/cm²", "family": "thinner and thicker dipole layers between amorphous silica and largely crystalline hafnia", "design": {"dopant": "Ca", "codopant": "Ce", "share": 50, "cations": 12}, "added_cations_1e14_per_cm2": {"Ca": 5.44, "Ce": 5.44}, "method": "Learned potentials made this structure. NEP89 quenched the two films, and PET-MAD relaxed them, and then, with every mass set to 25 u, melted the middle of the stack at 5000 K, held it at 3200 K for 4.5 ps, cooled it to 1400 K in 9 ps and then to 100 K, and relaxed it. r²SCAN at 500 eV (PAW, Γ point, dipole correction) then relaxed it for up to 12 steps, towards 0.12 eV/Å. Atoms tagged 0 stayed where the potentials put them, and those tagged 2 moved as one body. The undoped stacks' and crystalline oxides' values were calculated beforehand in the DFT code, with the same PAW files. A threshold shift is the vacuum step of a blank, which is the same stack with a layer of HfO₂, less this stack's. The blank's layer has as many cations as this one. What HSE06 adds to the blank is taken from a blank with eight. No cell was tested for whether bonds still join the silica to the hafnia.", "check_against_measurements": "At this dose the method failed its check. With La, Al and Y, mean shifts from the blank were 0.37 V off, where predicting no shift gives 0.29, though the three came out in the measured order. From the stack with no layer, which wasn't the check's zero, they were 0.20 V off. The measured values were interpolated or scaled from other doses, and the other elements and quantities are unchecked at this one. No measured shift was compared for Ca. No measured shift was compared for Ce.", "limits": "There is no silicon channel, gate metal or fixed charge, and the layer was put at the interface by hand. The potentials have no explicit long-range electrostatics. PET-MAD's energies favour large dipoles more than r²SCAN's do, so it probably exaggerates differences between layers. The slab's free faces can set its gap. The melt's height is fixed by an assumed volume for each oxide, which the added thickness mostly repeats.", "note": "This is one small glass. Its step scatters from glass to glass by 0.6 to 1.2 V, depending on the layer, so only the mean of many is a prediction. A state's shares are as the DFT code divides it among the atoms, and another division would give other shares.", "zero_of_the_shifts": "The blank only adds HfO₂ to HfO₂, which should shift nothing, yet its vacuum step lies 0.41 ± 0.05 V from that of the stack with no layer, for an unknown cause. So the zero of these shifts is unsure by about that much, and those from the blank were mostly more negative than the measured ones.", "threshold_shift_of_all_cells_V": {"mean": -0.842, "standard_error": 0.06, "cells": 122, "mean_from_the_stack_with_no_layer": -0.416}, "r2SCAN": {"vacuum_step_hafnia_less_silica_eV": -1.51, "slab_gap_eV": 0.541, "highest_filled_state_shares": {"O": 0.94, "Si": 0.04, "Hf": 0.0, "Ce": 0.0, "Ca": 0.02}, "lowest_empty_state_shares": {"O": 0.05, "Si": 0.0, "Hf": 0.0, "Ce": 0.95, "Ca": 0.0}, "threshold_shift_V": -0.204, "largest_force_left_eV_per_angstrom": 0.114, "dopants": {"Ca": {"effective_coordination_number": 4.93, "oxygen_bond_angstrom": 2.33, "share_of_its_oxygens_on_Si": 0.54, "share_of_its_oxygens_on_Hf": 0.42}, "Ce": {"effective_coordination_number": 5.39, "oxygen_bond_angstrom": 2.25, "share_of_its_oxygens_on_Si": 0.48, "share_of_its_oxygens_on_Hf": 0.32}}, "Si_O_Si_bridges": 40, "oxygens_on_one_Si": 16, "O_O_bonds": 0}, "structure_from_the_learned_potentials": {"cell_angstrom": [10.5, 10.5, 30.0], "elements": "O Si Si O O Si Si O O Si O O O O O O Si Si O O O O O Si O O O O O Si O O Si Si Si O O O O O Si O Si O O Si O Si O O O O O O Si Si Si O Si O Si O O O O O Si Si Si O O O O O O O Hf O O Hf Hf O Hf O Hf O O Hf O O O Hf O O Hf O Hf O O Hf O O O O Hf O O O Hf Hf O O O Hf O Hf O Hf O O O Hf O Hf O Hf O O O Hf O O Hf O O Hf O Hf O O O Hf O O Ce O O O O O Ce Ca Ca O O Ca O O O O O Ca Ce Ca Ce O Ce O O Ca O Ce O O", "tags": "011101101001001000001100111100000101100011010011010001100011010011011000122121121211212112122221111211222212211222212111211221121211122122112122111111111111111111111111111111", "positions_angstrom": [[3.617, 1.126, 7.265], [1.23, 3.12, 13.568], [7.276, 9.761, 12.225], [7.746, 9.978, 10.67], [2.63, 7.328, 5.439], [5.536, 5.729, 12.14], [2.852, 1.705, 11.434], [6.095, 4.151, 5.676], [9.717, 1.048, 16.828], [1.507, 3.139, 6.062], [9.418, 0.23, 5.893], [1.978, 8.354, 9.842], [2.141, 4.634, 5.822], [0.182, 6.115, 5.885], [6.15, 2.933, 10.055], [10.441, 2.784, 5.729], [6.279, 2.517, 5.866], [1.749, 6.162, 6.215], [7.219, 9.412, 6.744], [8.988, 1.961, 7.816], [4.445, 1.787, 11.666], [8.45, 10.196, 13.287], [2.459, 2.173, 5.165], [8.832, 9.543, 6.845], [4.948, 4.237, 12.069], [4.52, 8.621, 10.817], [7.103, 5.553, 12.677], [4.382, 1.513, 15.754], [9.32, 8.074, 6.449], [2.61, 7.685, 8.534], [4.846, 8.746, 6.206], [6.202, 2.205, 7.465], [6.778, 5.261, 6.666], [2.808, 1.884, 15.953], [9.443, 6.507, 6.821], [0.098, 1.921, 13.51], [6.901, 2.542, 12.6], [1.699, 2.822, 7.656], [9.465, 6.393, 8.452], [7.808, 2.2, 5.414], [8.046, 6.866, 12.342], [5.724, 6.299, 10.63], [3.26, 8.761, 5.982], [8.468, 6.71, 10.802], [5.09, 1.649, 5.149], [9.194, 1.832, 6.191], [2.594, 1.787, 9.786], [0.922, 7.938, 10.986], [9.324, 9.931, 8.344], [0.509, 6.42, 10.646], [3.969, 6.852, 8.848], [2.619, 8.9, 7.46], [6.53, 4.688, 8.166], [9.935, 0.928, 10.648], [5.678, 2.846, 11.61], [3.077, 2.262, 8.292], [6.088, 8.315, 7.112], [6.265, 6.781, 6.621], [9.602, 5.883, 9.996], [0.384, 4.471, 13.556], [3.602, 1.123, 5.635], [2.084, 2.94, 12.158], [8.343, 5.433, 6.322], [1.749, 6.509, 7.822], [10.14, 8.958, 10.841], [9.205, 7.039, 13.414], [5.746, 3.326, 8.543], [9.252, 10.121, 9.993], [5.104, 7.521, 9.801], [5.972, 8.356, 8.744], [3.092, 10.142, 5.132], [4.138, 3.494, 8.393], [9.441, 9.696, 20.912], [0.235, 7.917, 22.845], [0.284, 9.668, 24.799], [5.905, 4.783, 19.548], [1.65, 9.667, 23.324], [9.476, 3.282, 20.524], [4.61, 6.684, 13.052], [6.898, 2.66, 23.343], [10.362, 7.98, 20.83], [5.487, 0.915, 22.854], [7.802, 0.373, 17.605], [3.726, 0.167, 19.933], [9.49, 4.411, 24.435], [4.948, 2.449, 18.976], [8.342, 9.664, 24.865], [7.871, 4.58, 20.431], [7.229, 2.28, 16.889], [8.01, 4.41, 23.056], [7.06, 8.15, 12.474], [6.898, 6.161, 23.343], [3.085, 9.665, 24.859], [8.344, 6.164, 24.865], [1.649, 2.666, 23.322], [1.53, 9.268, 21.141], [2.894, 8.858, 19.77], [4.032, 2.246, 21.225], [7.793, 7.444, 19.077], [6.902, 9.662, 23.338], [6.553, 9.733, 21.195], [9.485, 5.952, 20.522], [5.528, 2.66, 24.815], [5.483, 4.41, 22.856], [1.648, 6.167, 23.324], [2.764, 7.917, 23.04], [8.907, 9.152, 17.278], [8.013, 7.912, 23.051], [9.488, 7.913, 24.434], [6.373, 7.894, 20.377], [4.46, 7.707, 20.004], [5.484, 7.906, 22.856], [8.343, 2.66, 24.868], [9.491, 0.914, 24.434], [5.529, 6.158, 24.815], [9.402, 6.49, 18.236], [0.233, 4.415, 22.843], [2.699, 2.011, 19.575], [6.096, 10.452, 18.678], [0.41, 4.839, 18.533], [0.286, 2.666, 24.8], [10.028, 1.099, 20.665], [2.543, 9.238, 17.884], [4.232, 4.414, 24.437], [5.528, 9.662, 24.806], [4.652, 4.041, 20.883], [1.47, 6.309, 21.226], [2.767, 0.914, 23.038], [6.653, 2.831, 21.154], [4.232, 7.913, 24.437], [2.874, 4.184, 19.81], [0.353, 7.811, 18.893], [5.637, 0.973, 20.48], [2.763, 4.419, 23.041], [0.284, 6.164, 24.801], [0.705, 4.578, 20.554], [0.238, 0.92, 22.843], [4.233, 0.913, 24.435], [6.727, 10.1, 15.963], [4.887, 7.906, 17.186], [8.015, 0.913, 23.048], [6.093, 3.661, 17.817], [3.086, 2.665, 24.851], [3.086, 6.167, 24.856], [4.623, 6.571, 15.449], [2.52, 2.488, 17.481], [2.226, 2.985, 14.875], [5.882, 10.338, 12.795], [9.506, 4.321, 10.314], [0.022, 9.142, 14.902], [0.525, 9.959, 17.068], [0.703, 6.577, 14.405], [6.385, 1.357, 14.544], [6.887, 6.182, 21.324], [8.087, 4.609, 18.389], [8.96, 3.559, 12.403], [2.357, 0.321, 12.125], [4.844, 4.639, 16.73], [1.508, 8.171, 12.484], [2.619, 6.235, 15.72], [0.901, 0.969, 19.202], [10.387, 2.573, 9.238], [8.29, 8.259, 15.303], [2.569, 4.82, 17.501], [4.585, 9.82, 16.825], [8.517, 1.227, 19.33], [3.957, 9.069, 12.752], [6.762, 6.939, 15.348], [1.355, 2.591, 21.117], [9.601, 2.948, 17.969], [9.616, 6.646, 16.306], [0.19, 10.295, 13.073], [4.087, 8.846, 14.789], [2.016, 0.485, 15.769]]}, "structure_after_r2SCAN": {"cell_angstrom": [10.5, 10.5, 30.0], "elements": "O Si Si O O Si Si O O Si O O O O O O Si Si O O O O O Si O O O O O Si O O Si Si Si O O O O O Si O Si O O Si O Si O O O O O O Si Si Si O Si O Si O O O O O Si Si Si O O O O O O O Hf O O Hf Hf O Hf O Hf O O Hf O O O Hf O O Hf O Hf O O Hf O O O O Hf O O O Hf Hf O O O Hf O Hf O Hf O O O Hf O Hf O Hf O O O Hf O O Hf O O Hf O Hf O O O Hf O O Ce O O O O O Ce Ca Ca O O Ca O O O O O Ca Ce Ca Ce O Ce O O Ca O Ce O O", "tags": "011101101001001000001100111100000101100011010011010001100011010011011000122121121211212112122221111211222212211222212111211221121211122122112122111111111111111111111111111111", "positions_angstrom": [[3.617, 1.126, 7.265], [1.122, 3.21, 13.357], [7.224, 9.75, 12.127], [7.701, 9.97, 10.586], [2.63, 7.328, 5.439], [5.453, 5.724, 12.087], [2.806, 1.705, 11.374], [6.095, 4.151, 5.676], [9.542, 1.012, 16.34], [1.507, 3.139, 6.062], [9.418, 0.23, 5.893], [1.944, 8.345, 9.829], [2.141, 4.634, 5.822], [0.182, 6.115, 5.885], [6.128, 2.915, 10.048], [10.441, 2.784, 5.729], [6.279, 2.517, 5.866], [1.749, 6.162, 6.215], [7.219, 9.412, 6.744], [8.988, 1.961, 7.816], [4.386, 1.79, 11.668], [8.388, 10.214, 13.178], [2.459, 2.173, 5.165], [8.832, 9.543, 6.845], [4.843, 4.244, 11.999], [4.483, 8.617, 10.798], [7.027, 5.534, 12.597], [4.142, 1.236, 15.301], [9.32, 8.074, 6.449], [2.61, 7.685, 8.534], [4.846, 8.746, 6.206], [6.202, 2.205, 7.465], [6.778, 5.261, 6.666], [2.592, 1.657, 15.471], [9.443, 6.507, 6.821], [-0.057, 2.065, 13.298], [6.823, 2.577, 12.57], [1.699, 2.822, 7.656], [9.465, 6.393, 8.452], [7.808, 2.2, 5.414], [7.966, 6.836, 12.21], [5.697, 6.299, 10.597], [3.26, 8.761, 5.982], [8.376, 6.694, 10.678], [5.09, 1.649, 5.149], [9.194, 1.832, 6.191], [2.581, 1.731, 9.743], [0.88, 7.946, 10.967], [9.324, 9.931, 8.344], [0.454, 6.423, 10.674], [3.969, 6.852, 8.848], [2.619, 8.9, 7.46], [6.53, 4.688, 8.166], [9.91, 0.913, 10.636], [5.604, 2.861, 11.579], [3.077, 2.262, 8.292], [6.088, 8.315, 7.112], [6.265, 6.781, 6.621], [9.578, 5.868, 9.976], [0.338, 4.582, 13.402], [3.602, 1.123, 5.635], [2.008, 2.978, 11.989], [8.343, 5.433, 6.322], [1.749, 6.509, 7.822], [10.095, 8.952, 10.831], [9.153, 6.973, 13.243], [5.746, 3.326, 8.543], [9.227, 10.116, 9.972], [5.092, 7.533, 9.786], [5.972, 8.356, 8.744], [3.092, 10.142, 5.132], [4.138, 3.494, 8.393], [9.166, 9.637, 20.489], [0.021, 7.77, 22.376], [0.069, 9.522, 24.331], [5.691, 4.671, 19.146], [1.435, 9.52, 22.856], [9.299, 3.179, 20.112], [4.535, 6.683, 12.995], [6.684, 2.513, 22.875], [10.025, 7.919, 20.426], [5.273, 0.768, 22.386], [7.727, 0.298, 17.224], [3.521, -0.085, 19.427], [9.276, 4.264, 23.967], [4.735, 2.301, 18.567], [8.128, 9.517, 24.397], [7.68, 4.459, 20.043], [7.042, 2.181, 16.481], [7.795, 4.263, 22.588], [7.021, 8.139, 12.408], [6.684, 6.014, 22.874], [2.871, 9.518, 24.391], [8.13, 6.017, 24.396], [1.435, 2.519, 22.854], [1.27, 9.171, 20.716], [2.496, 8.551, 19.294], [3.798, 2.067, 20.797], [7.757, 7.384, 18.73], [6.687, 9.515, 22.87], [6.275, 9.51, 20.728], [9.327, 5.801, 20.108], [5.314, 2.513, 24.347], [5.268, 4.263, 22.388], [1.434, 6.02, 22.856], [2.55, 7.77, 22.572], [8.856, 9.118, 17.0], [7.798, 7.765, 22.583], [9.274, 7.766, 23.966], [6.072, 7.733, 19.802], [4.085, 7.504, 19.675], [5.27, 7.759, 22.388], [8.129, 2.513, 24.4], [9.276, 0.767, 23.965], [5.315, 6.012, 24.347], [9.308, 6.335, 17.889], [0.018, 4.268, 22.375], [2.494, 1.754, 19.165], [6.023, 10.412, 18.322], [0.238, 4.696, 18.085], [0.071, 2.519, 24.332], [9.842, 1.017, 20.26], [2.392, 9.171, 17.388], [4.017, 4.267, 23.969], [5.313, 9.516, 24.338], [4.403, 3.869, 20.418], [1.324, 6.142, 20.774], [2.552, 0.768, 22.57], [6.438, 2.668, 20.696], [4.017, 7.766, 23.969], [2.65, 3.961, 19.307], [0.347, 7.702, 18.589], [5.382, 0.796, 20.111], [2.548, 4.272, 22.573], [0.07, 6.017, 24.333], [0.548, 4.434, 20.117], [0.023, 0.773, 22.375], [4.019, 0.766, 23.967], [6.62, 9.97, 15.675], [5.008, 7.868, 17.193], [7.801, 0.766, 22.58], [5.914, 3.524, 17.456], [2.872, 2.518, 24.383], [2.872, 6.02, 24.388], [4.548, 6.533, 15.392], [2.303, 2.027, 17.058], [2.119, 3.023, 14.674], [5.807, 10.298, 12.66], [9.479, 4.313, 10.307], [-0.115, 9.012, 14.688], [0.403, 9.947, 16.708], [0.68, 6.662, 14.232], [6.26, 1.317, 14.355], [6.696, 6.109, 20.845], [7.906, 4.52, 17.999], [8.825, 3.663, 12.393], [2.285, 0.337, 12.056], [4.653, 4.429, 16.348], [1.501, 8.202, 12.444], [2.523, 6.193, 15.59], [0.69, 0.762, 18.791], [10.387, 2.57, 9.25], [8.158, 8.183, 15.043], [2.326, 4.444, 16.946], [4.545, 9.78, 16.713], [8.402, 1.199, 18.884], [3.861, 9.075, 12.709], [6.687, 6.785, 15.177], [1.148, 2.414, 20.675], [9.392, 2.878, 17.527], [9.523, 6.587, 15.995], [0.149, 10.398, 13.035], [4.015, 8.74, 14.744], [1.635, 0.442, 14.978]]}, "run_times": ["melt and quench of 2 cells with the learned potential PET-MAD, 64 runs (174 atoms): 2,897 to 6,172 s each on 4 vCPUs (AMD EPYC, Intel Xeon).", "r²SCAN relaxation, 128 runs (174 atoms): 492 to 6,508 s each on 16 vCPUs (AMD EPYC, Intel Xeon).", "HSE06 single point, 3 runs (174 atoms): 1,021 to 1,399 s each on 16 vCPUs (Intel Xeon)."]}